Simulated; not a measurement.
{"film": "TiSi2", "face": "C49-TiSi₂(021)", "precursor": "Ti(N(CH3)2)3Cp", "co_reactants": ["SiH3Cl"], "abbreviations": {"CpH": "cyclopentadiene, C5H6", "Cp": "cyclopentadienyl, C5H5"}, "about": "A calculated cycle of thermal atomic layer deposition (ALD), in growth on one face of the film itself, so it says nothing of nucleation on another material. Its values are calculated, and use a measurement only where they say so. The precursor and the process may never have been tried, and volatility wasn't calculated. * marks an adsorbed species, (g) a gas and (s) a solid. Formulas show which atoms are joined, and no multiple bonds.", "caveat": "In rev-vdW-DF2's tests of this slab with Cl, CO and an adatom, a finer k-mesh than the energies' moved an energy of adsorption by up to 0.010 eV (0.7%), a wider cell (where the site was the same) by 0.01 eV (0.8%), and more held layers by 0.04 eV (3.3%), where the percentages are of those energies' mean size. By rev-vdW-DF2's static energies this ending would take up more Si even at the film's Si-poor limit, so a lone fragment here binds to a face that would probably be partly covered. The solid TiSi2 of a cycle's reactions is the usual form, against which this one's static energy is -0.015 eV an atom in rev-vdW-DF2. The film is taken to be this form of the crystal, though it may grow in another, or be amorphous.", "series": ["Thermal ALD on C49-TiSi₂(021) with SiH3Cl, in which the metal's precursor changes", "Thermal ALD on C49-TiSi₂(021) from Ti(N(CH3)2)3Cp, in which the co-reactant changes", "Thermal ALD from Ti(N(CH3)2)3Cp and SiH3Cl, in which the film or its face changes"], "conditions": "Ti(N(CH3)2)3Cp at 10 Pa for 2 s, then SiH3Cl at 100 Pa for 10 s, each followed by 5 s in vacuum.", "method": {"slab": "The slab was cut from the crystal at rev-vdW-DF2's lattice (a = 3.537, b = 13.585, c = 3.572 Å), and is 8.6 Å thick, with its lowest 56% of atoms held and Si outermost. In rev-vdW-DF2 it had the lowest surface energy, by only 0.1%, of 34 endings of 9 low-index faces that aren't polar, each in its smallest cell, at chemical potentials midway between those of the film's equilibria with its two neighbouring solids.", "dft": "Plane-wave PAW DFT in our DFT code. Each adsorbed fragment and each step was calculated alone on a slab about 11 to 14 Å wide. Learned potentials proposed poses and paths, and rev-vdW-DF2 gave the structures and the adsorbates' harmonic vibrations. r²SCAN+rVV10, optB88-vdW and RPBE are single points on those. optB88-vdW is close kin to rev-vdW-DF2, so their agreement shows little. RPBE has no dispersion, and can leave a molecule unbound on those structures, which acts as a false barrier to its landing, so its kinetics means little for bulky precursors.", "network": "The steps were listed by rule: the loss of each ligand, the scissions of small fragments, chosen transfers of H and of ligands, and the ways to volatile products. A step outside that list may be faster. A metal complex or silane that any of our cycles doses is taken only in the pose in which it lands, even where a step makes it on the face. Some have a form that is lower by 0.2 to about 2 eV, so such a step can be far too slow. A larger ligand breaks down only by the one or two routes that a rough search with the learned potential PET-MAD found easiest, and takes H in one order. That choice matters: for one Ru precursor, adding other cycles' carbon fragments cut the growth 7 to 600 times, and the precursor's own deposition thousands of times.", "rates": "Harmonic transition-state theory, on the adsorbates' own modes less a saddle's lowest, with those under 50 cm⁻¹ raised to that, and ideal gases with their full entropy. There's no tunnelling, and equivalent paths count once. Diffusion and a molecule's landing in its adsorbed state are assumed to have no barrier. An atom joins or leaves a solid, with no barrier, as a bare adatom. On a flat face a lone one usually lies well above the solid, so the last ligand may leave more easily at a real step or island. A metal atom can also do so with one of the face's O, as at a kink, and in a further run with one halogen. Either can give etching, which may or may not be real. Where DFT's layers of a compound film's own elements, or of Al or Zn, gather into islands, atoms also pass straight between those and the solids, which can speed etching as well as growth, though a step's values are a lone adatom's. Other atoms first have to leave theirs.", "simulation": "Our own mean-field rate equations, with 15 sites a nm² and nothing fitted to measurements, ran from the clean face for up to 100 cycles. Residues can go on building up for thousands, so even a growth that isn't marked as still changing may later fall, or stop. By-products never return, one with a metal, Si or B but no C or H leaves no faster than its vapour pressure in that functional allows (where it isn't also a reactant, and the calculated solids and 100 Pa of O2 can make it up; RPBE's is often many powers of ten above the others', and can give false etching), and the face keeps its structure. In a cycle, residues stay on top and block the face, and a solid that their chemical potentials favour is only noted. The precursor was also run by itself, on the steps that all its cycles on this face share, and once more with its metal's carbides, nitrides, oxides and phosphides free to grow and one atomic layer of the film within reach. Any carbon of its own can also become graphite, with no barrier, in a third such run, and in no other. In those three its own O, and its N except on a nitride, are crowded as its other fragments are. No other solid has a surface of its own, so the model can miss the growth of an oxide that ends a real window. The cycles ended sooner only where they repeated exactly, or were very slow to integrate. Any others are marked as still changing if their deposit varied by over 5% plus 0.005 atoms a nm² in the last 30, unless they swing. A swing's mean can depend on the time steps. The metal and each calculated compound of the film's two elements can grow, with no barrier to nucleation or to mixing, though a bare metal atom reaches a compound only through its pure solid, and one atomic layer of the earlier film can react in each cycle, or in the whole of a reactant's run by itself. Many windows rest on that depth. Si or B that nothing takes up stays adsorbed, so its dose limits itself by assumption. Bare foreign adatoms that are under 1e-20 a site name no solid, unless the face also holds islands of them, or bare carbon chains.", "crowding": "A fragment's binding weakens as in DFT's layers of it, or of one with the same two or more atoms other than H, and steeply beyond the densest, which a small cell can make too sharp for a large ligand. Any other, and NH3, is raised by the layer's spreading pressure times its van der Waals footprint, and if it's volatile by at most its binding. Any attraction in DFT's layers is left out, unless single atoms gather into islands. A gas with a calculated vapour pressure counts as volatile above 1e-4 Pa, a sharp switch that can itself start or stop the growth. Only this cycle's own layers lend their curves, so another cycle on this face may crowd the same fragment differently. A molecule that may lie on top of the layer takes almost no room, so one that evaporates slowly can pile up past a layer. A metal complex's saddle is raised as its reactants are, and any other by the mean of its two sides. There are no hydrogen bonds between unlike species, so NH3 and H2O are hindered too much. In 5678 of our rev-vdW-DF2 calculations of a fragment or a saddle in a layer of another, made after this rule was chosen, the mean rise was 0.52 eV, and 0.80 eV by this rule, whose mean error was 0.50 eV (77% of the rises' mean size). 40% of those layers were of O, CO, Cl or F, and 75% on pure metals. A full layer can jam, since a step's products need their whole size in it, which can give a false lack of growth. Growth can be very sensitive to those sizes: making one residue 7% smaller cut one cycle's a hundredfold, and giving fragments that differ only in H their own sizes, in place of one, moved some onsets by over 200 K, in several functionals alike. The model also assumes that H crowds only H, that bare metal atoms crowd only each other, that a co-reactant's own O, N, halogen, Si, B, Al or Zn species crowd only each other (but for O beside a halide or oxide precursor), and that all the rest crowd each other. In DFT's layers those groups do crowd each other. The assumption stands in for a real layer's defects and for reactions on top of it, so the groups' amounts can add up to more than a real face holds. One further run has a single group. Where a layer was calculated in two cells, and its lone fragment binds more strongly in the wider one than in the narrower, that gain is left out, as is any smaller repulsion."}, "checks_against_measurements": ["This model missed our pass mark against published processes (70% of each outcome right, and temperatures within 50 K, better than guessing their median and 75% in order). So did an earlier version, whose cases guided its changes. It ran at its own doses, on flat faces, and is fitted to no case, but wasn't built blind to any. Growth counted, self-limited or not, at any temperature that the paper tried, unless one foreign solid stayed favoured. The figures are rev-vdW-DF2's. Its new cases are too few for a pass. Of 6 processes that grew the metal, it grew it in 3, but all of those are just old cases with one more dose. In 6 that grew an oxide or a nitride, it grew no metal, but nothing else either. For 7 precursors, its temperatures of decomposition were a mean 219 K from the published ones (42% of the absolute temperature; +162 K with its sign), or 120 K (23%; +40 K) if their carbon can become graphite, against 85 K for guessing their median. Many of the published ones are only upper bounds, and one is disputed. On the old cases, which are no test of the changes, it grew the metal in 19 of the 24 that did (RPBE in 4, and rev-vdW-DF2 in 2 if every adsorbate crowds every other), and wrongly in 3 of the 11 that didn't. It was off by 78 K (16%; +58 K) in 18 lowest reported temperatures of growth, against 47 K for guessing, and by 267 K (50%; +255 K) in 8 of decomposition, or 126 K (24%; +37 K) with graphite, against 86 K. Temperatures outside 50 to 650 °C count as those ends, and without graphite 9 of the 15 precursors didn't decompose below 650 °C. Most of the processes that grew the metal burn the ligands of Ru, Rh or Ir, and none confirms the model's growth from a chloride, or of a silicide or an aluminide.", "The model also missed our pass mark on published processes for Co, Cu, Ni, Pt, W and four nitrides, with no silicide or aluminide among them. They were listed beforehand, but the model was then changed after runs on closely related cycles, and a few weren't calculated. In rev-vdW-DF2 it grew the metal in 13 of 15 that did (7 if every adsorbate crowds every other, and 4 in RPBE), though two of those were only a Cu precursor's own decomposition. The count stayed at 13 until more of nitrogen's steps were added, which made it 14, but that came after these results had been seen, so the gain is no test. It grew the metal in just 2 of 12 more that had been set aside as poorer tests. It grew a conducting nitride in 2 of 10 that did, and only from 450 °C. Of 28 that gave an oxide, another nitride or nothing, it wrongly grew the conductor in 11 (4 with that crowding), and nothing in 14. With O₂ or O₃ as the only co-reactant, all 12 processes of Co, Cu, Ni and W really gave oxides, but it gave the metal in 7. It was off by a mean 122 K (23% of the absolute temperature; +89 K with its sign) in 11 lowest reported temperatures of growth, most of all on the nitrides, against 79 K for guessing their median. In 11 temperatures of decomposition, many only bounds and none on Cu or Ni, it was off by 264 K (51%; +264 K), or 135 K (26%; +84 K) with graphite, against 66 K. Those figures count as 650 °C the 2 that didn't grow below that, and the 7 that didn't decompose (1 with graphite).", "Against the tabulated enthalpies of 26 whole reactions of 12 precursors (halides, carbonyls and RuO₄), for each molecule of precursor, the mean absolute error was 1.57 eV (47% of the mean size) in rev-vdW-DF2, 1.59 (47%) in r²SCAN+rVV10, 1.94 (57%) in optB88-vdW and 1.76 (52%) in RPBE. Every one was too far uphill in every method, so the methods' spread doesn't show this error. VASP repeated three of them in all but RPBE, and was a further 0.05 to 0.36 eV uphill (2% to 13% of the error). In rev-vdW-DF2, 93 differences between them of over 0.3 eV (5.1 on average) were 15% off, and 95% had the right sign. So rev-vdW-DF2 missed our pass mark (0.5 eV and 15%). For 3 that burn two precursors' ligands, the mean absolute error was 5.53 eV (8.9% of the mean size) in rev-vdW-DF2, 4.46 (7.1%) in r²SCAN+rVV10, 5.67 (9.1%) in optB88-vdW and 4.88 (7.8%) in RPBE. So rev-vdW-DF2 missed our pass mark (the same).", "Against 15 barriers of small molecules on Ru, Rh, Ir and NiAl, derived from measurements (three are those of functionals that match molecular beams, one of them RPBE), the mean absolute error was 0.41 eV (46% of the mean size) in rev-vdW-DF2, 0.50 (55%) in r²SCAN+rVV10, 0.35 (39%) in optB88-vdW and 0.16 (18%) in RPBE. On average rev-vdW-DF2 put the 7 from the gas 0.56 eV (77%) too low, the 5 splittings on the surface 0.29 eV (31%) too low and the 3 recombinations 0.28 eV (22%) too high. In rev-vdW-DF2, 29 differences between them of over 0.2 eV (0.87 on average) were 58% off, and 86% had the right sign. So rev-vdW-DF2 missed our pass mark (0.2 eV and 25%, with differences under 50% off and 85% right in sign). RPBE met it. Trends between faces are barely tested. No measured case had a halogen, a precursor or a large ligand, or was on Mo or a silicide.", "Against 9 binding energies of H, O and small molecules on Ru, Rh and Ir, derived from measurements, the mean absolute error was 0.33 eV (29% of the mean size) in rev-vdW-DF2, 0.49 (43%) in r²SCAN+rVV10, 0.33 (29%) in optB88-vdW and 0.29 (25%) in RPBE. In rev-vdW-DF2, all of them were too strong. RPBE's error is mostly that of NH₃ and two alkanes, which it binds too weakly or not at all. In rev-vdW-DF2, 7 differences between them of over 0.2 eV (0.61 on average) were 25% off, and 100% had the right sign. So rev-vdW-DF2 missed our pass mark (0.2 eV and 25%, with differences under 50% off and 85% right in sign). Trends between faces are barely tested. No measured case had a halogen, a precursor or a large ligand, or was on Mo or a compound."], "this_network": {"fragments": 124, "steps": {"with a saddle": 173, "with no saddle on their lowest proposed path": 4, "with an estimated top": 5, "dropped, since a fragment of theirs falls apart by itself": 1}, "layers": 20}, "how_steps_are_given": "Each functional's list is the reaction energy and the barrier (electronic, in eV), and log10 of the rate constant per second at 200, 300 and 400 °C. All are for the bare face, and count from reactants that lie apart, so crowding changes them. A rate is the constant times each reactant's coverage, and a landing's is for one site at its dose's pressure. The bonds and the prefactor are rev-vdW-DF2's, and the prefactor goes with the electronic barrier at 300 °C. The lists of fastest steps rank only scissions, chosen transfers and desorption, and not additions or most other reverse steps, which may be faster.", "cycle": {"simulation": "rev-vdW-DF2's at 400 °C", "outcome": "no growth of TiSi2, with solid SiC favoured", "route": "A closed route for one unit of film, which doesn't run at any useful rate. It's pieced together from the commonest steps in any of that simulation's cycles, with a preference for taking up a co-reactant and for ordinary by-products.", "net": {"reaction": "Ti(N(CH3)2)3Cp(g) + 4 SiH3Cl(g) → TiSi2(s) + CpH(g) + 3 CH3NCH2(g) + 2 SiCl2(g) + 7 H2(g)", "electronic energy, and free energy at 200, 300 and 400 °C with each gas at 1 bar, in eV": {"rev-vdW-DF2": [6.5, 0.66, -0.4, -1.46], "r²SCAN+rVV10": [7.87, 2.02, 0.96, -0.1], "optB88-vdW": [7.03, 1.18, 0.12, -0.94], "RPBE": [5.63, -0.22, -1.28, -2.34]}, "agreement": "The functionals disagree on the sign at 300 °C, where they differ by up to 2.24 eV, or 325% of its mean size.", "by_other_methods": {"about": "Enthalpy at 298 K, partly from measurement. The gases and the solid's free atoms are in each method, in Gaussians, with rev-vdW-DF2's vibrations. The atoms condense by their elements' measured enthalpies of sublimation (CRC Handbook, 2000), and a compound forms from its elements in rev-vdW-DF2. It has no spin–orbit coupling, whose lowering of a heavy atom would put deposition further downhill. No rate or simulation uses it. Against the tabulated enthalpies of 12 reductions of gaseous halides and oxides by H₂, the mean absolute error was 0.46 eV (20% of the mean size) in ωB97M-V, 0.55 (23%) in ωB97M(2) and 0.35 (15%) in CCSD(T). So ωB97M-V missed our pass mark (0.5 eV and 15%). On the 26 reactions by which the slabs' methods were checked, the mean absolute error was 0.72 eV (21% of the mean size) in ωB97M-V, 0.85 (25%) in ωB97M(2) and 0.32 (9.4%) in CCSD(T). On the 3 that burn ligands, the mean absolute error was 1.68 eV (2.7% of the mean size) in ωB97M-V, 1.68 (2.7%) in ωB97M(2) and 0.32 (2.1%) in CCSD(T) (on the 1 that gave a value). No scored case had Rh or Ir.", "enthalpy_at_25_°C_eV": {"CCSD(T)": 6.25, "ωB97M-V": 5.58, "ωB97M(2)": 6.27}}}, "doses": [{"dose": "Ti(N(CH3)2)3Cp", "sum": "Ti(N(CH3)2)3Cp(g) + 2 Si* → TiSi2(s) + CpH(g) + 3 CH3NCH2(g) + H2(g)", "steps": [{"step": "Ti(N(CH3)2)3Cp(g) → Ti(N(CH3)2)3(Cp)*", "rev-vdW-DF2": [-1.23, 0.0, 3.7, 3.7, 3.6], "r²SCAN+rVV10": [-1.4, 0.0, 3.7, 3.7, 3.6], "optB88-vdW": [-1.35, 0.0, 3.7, 3.7, 3.6], "RPBE": [0.46, 0.46, -10.0, -8.8, -8.0]}, {"step": "Ti(N(CH3)2)3(Cp)* → Ti(CH3NCH2)(N(CH3)2)2(Cp)* + H*", "rev-vdW-DF2": [-0.31, 0.89, 6.8, 8.2, 9.2], "r²SCAN+rVV10": [-0.43, 0.94, 6.3, 7.8, 8.8], "optB88-vdW": [-0.25, 0.89, 6.7, 8.1, 9.2], "RPBE": [0.13, 0.41, 11.9, 12.1, 12.1], "bonds_at_the_saddle": "C–H 1.53 Å", "log10_prefactor": 16.0}, {"step": "Ti(CH3NCH2)(N(CH3)2)2(Cp)* → Ti(N(CH3)2)2(Cp)* + CH3NCH2*", "rev-vdW-DF2": [-0.91, 0.98, 1.7, 3.6, 4.9], "r²SCAN+rVV10": [-1.0, 0.79, 3.7, 5.2, 6.3], "optB88-vdW": [-0.74, 1.02, 1.2, 3.2, 4.5], "RPBE": [-0.28, 1.25, -1.1, 1.2, 2.9], "bonds_at_the_saddle": "Ti–N 3.39 Å", "log10_prefactor": 12.2}, {"step": "Ti(N(CH3)2)2(Cp)* → Ti(N(CH3)2)(Cp)* + N(CH3)2*", "rev-vdW-DF2": [-0.89, 0.16, 11.0, 11.2, 11.5], "r²SCAN+rVV10": [-0.89, 0.21, 10.5, 10.8, 11.1], "optB88-vdW": [-0.83, 0.13, 11.3, 11.5, 11.7], "RPBE": [-0.87, 0.04, 12.3, 12.3, 12.4], "bonds_at_the_saddle": "Ti–N 2.63 Å", "log10_prefactor": 12.7}, {"step": "Ti(N(CH3)2)(Cp)* → Ti(Cp)* + N(CH3)2*", "note": "Its lowest proposed path had no saddle. Any further barrier is the height of a pose on that path over the lowest one.", "rev-vdW-DF2": [-0.87, 0.2, 11.8, 12.2, 12.6], "r²SCAN+rVV10": [-0.88, 0.1, 12.9, 13.1, 13.1], "optB88-vdW": [-0.81, 0.17, 12.2, 12.5, 12.8], "RPBE": [-0.98, 0.0, 13.0, 13.1, 13.1], "log10_prefactor": 14.0}, {"step": "Ti(Cp)* → Ti* + (Cp)*", "note": "Its lowest proposed path only rose, with no saddle, so the barrier is a lower bound for that path.", "rev-vdW-DF2": [1.97, 2.37, -12.2, -7.8, -4.7], "r²SCAN+rVV10": [2.03, 2.47, -13.1, -8.6, -5.4], "optB88-vdW": [1.97, 2.34, -11.8, -7.5, -4.4], "RPBE": [2.16, 2.16, -10.0, -5.9, -3.1], "log10_prefactor": 13.1}, {"step": "N(CH3)2* → CH3NCH2* + H*", "times": "2", "rev-vdW-DF2": [0.35, 1.37, -0.1, 2.2, 3.8], "r²SCAN+rVV10": [0.28, 1.45, -0.9, 1.5, 3.2], "optB88-vdW": [0.37, 1.43, -0.6, 1.8, 3.4], "RPBE": [0.43, 1.5, -1.4, 1.1, 2.9], "bonds_at_the_saddle": "C–H 1.55 Å", "log10_prefactor": 14.3}, {"step": "(Cp)* + H* → CpH*", "rev-vdW-DF2": [-0.06, 0.9, 3.8, 5.4, 6.5], "r²SCAN+rVV10": [-0.08, 0.97, 3.0, 4.7, 5.9], "optB88-vdW": [-0.05, 0.95, 3.2, 4.9, 6.1], "RPBE": [-0.11, 0.87, 4.1, 5.6, 6.7], "bonds_at_the_saddle": "C–H 1.41 Å", "log10_prefactor": 13.3}, {"step": "CpH* → CpH(g)", "rev-vdW-DF2": [1.19, 1.19, 6.4, 8.4, 9.8], "r²SCAN+rVV10": [1.39, 1.39, 4.2, 6.7, 8.3], "optB88-vdW": [1.18, 1.18, 6.5, 8.5, 9.9], "RPBE": [0.11, 0.11, 13.0, 13.1, 13.1], "log10_prefactor": 18.9}, {"step": "CH3NCH2* → CH3NCH2(g)", "times": "3", "rev-vdW-DF2": [1.69, 1.69, 0.9, 3.8, 5.9], "r²SCAN+rVV10": [1.88, 1.88, -1.1, 2.2, 4.5], "optB88-vdW": [1.67, 1.67, 1.1, 4.0, 6.1], "RPBE": [0.7, 0.7, 11.4, 12.5, 13.1], "log10_prefactor": 18.7}, {"step": "2 H* → H2*", "note": "Its top is the highest of several saddles.", "rev-vdW-DF2": [0.77, 0.95, 3.6, 5.5, 6.8], "r²SCAN+rVV10": [0.99, 1.16, 1.5, 3.7, 5.3], "optB88-vdW": [0.72, 0.92, 4.0, 5.9, 7.1], "RPBE": [0.57, 0.84, 4.9, 6.5, 7.7], "bonds_at_the_saddle": "H–H 0.77 Å", "log10_prefactor": 13.9}, {"step": "H2* → H2(g)", "rev-vdW-DF2": [0.05, 0.05, 11.1, 11.0, 11.0], "r²SCAN+rVV10": [0.04, 0.04, 11.2, 11.1, 11.0], "optB88-vdW": [0.06, 0.06, 11.0, 10.9, 10.9], "RPBE": [-0.01, 0.0, 11.7, 11.5, 11.4], "log10_prefactor": 11.5}, {"step": "Ti* → Ti(s)", "reaction_energy_eV": {"rev-vdW-DF2": 0.47, "r²SCAN+rVV10": 0.6, "optB88-vdW": 0.43, "RPBE": 0.49}}, {"step": "1/2 Ti(s) + Si* → 1/2 TiSi2(s)", "times": "2", "reaction_energy_eV": {"rev-vdW-DF2": -0.81, "r²SCAN+rVV10": -0.82, "optB88-vdW": -0.71, "RPBE": -0.78}}]}, {"dose": "SiH3Cl", "sum": "4 SiH3Cl(g) → 2 SiCl2(g) + 6 H2(g) + 2 Si*", "steps": [{"step": "SiH3Cl(g) → SiH3Cl*", "times": "4", "rev-vdW-DF2": [-0.41, 0.0, 5.0, 5.0, 4.9], "r²SCAN+rVV10": [-0.4, 0.0, 5.0, 5.0, 4.9], "optB88-vdW": [-0.39, 0.0, 5.0, 5.0, 4.9], "RPBE": [0.22, 0.22, -0.8, -0.2, 0.3]}, {"step": "SiH3Cl* → SiH2Cl* + H*", "times": "4", "rev-vdW-DF2": [-0.99, 0.14, 11.4, 11.5, 11.6], "r²SCAN+rVV10": [-1.17, 0.14, 11.3, 11.5, 11.6], "optB88-vdW": [-0.94, 0.19, 10.8, 11.1, 11.3], "RPBE": [-0.86, 0.23, 10.4, 10.7, 11.0], "bonds_at_the_saddle": "Si–H 1.75 Å", "log10_prefactor": 12.7}, {"step": "SiH2Cl* → SiHCl* + H*", "times": "4", "rev-vdW-DF2": [-0.15, 0.53, 8.1, 9.0, 9.6], "r²SCAN+rVV10": [-0.27, 0.63, 7.1, 8.2, 8.9], "optB88-vdW": [-0.11, 0.55, 7.9, 8.8, 9.5], "RPBE": [-0.19, 0.59, 7.5, 8.5, 9.2], "bonds_at_the_saddle": "Si–H 2.23 Å", "log10_prefactor": 13.7}, {"step": "SiHCl* → SiCl* + H*", "times": "4", "rev-vdW-DF2": [-0.48, 0.24, 11.1, 11.5, 11.7], "r²SCAN+rVV10": [-0.5, 0.36, 9.9, 10.5, 10.9], "optB88-vdW": [-0.36, 0.36, 9.8, 10.4, 10.8], "RPBE": [-0.42, 0.31, 10.4, 10.9, 11.2], "bonds_at_the_saddle": "Si–H 2.17 Å", "log10_prefactor": 13.6}, {"step": "SiCl* → Cl* + Si*", "times": "2", "rev-vdW-DF2": [-0.18, 0.71, 5.0, 6.3, 7.2], "r²SCAN+rVV10": [-0.22, 0.82, 3.9, 5.4, 6.4], "optB88-vdW": [-0.23, 0.74, 4.7, 6.0, 7.0], "RPBE": [0.05, 0.78, 4.3, 5.7, 6.7], "bonds_at_the_saddle": "Si–Cl 2.57 Å", "log10_prefactor": 12.6}, {"step": "SiCl* + Cl* → SiCl2*", "times": "2", "rev-vdW-DF2": [0.72, 1.12, 0.7, 2.8, 4.3], "r²SCAN+rVV10": [0.73, 1.32, -1.5, 1.0, 2.7], "optB88-vdW": [0.6, 1.06, 1.4, 3.3, 4.7], "RPBE": [0.56, 1.22, -0.4, 1.9, 3.5], "bonds_at_the_saddle": "Si–Cl 2.38 Å", "log10_prefactor": 12.6}, {"step": "SiCl2* → SiCl2(g)", "times": "2", "rev-vdW-DF2": [2.13, 2.13, -4.8, -1.1, 1.5], "r²SCAN+rVV10": [2.53, 2.53, -9.1, -4.6, -1.5], "optB88-vdW": [2.08, 2.08, -4.3, -0.7, 1.9], "RPBE": [1.49, 1.49, 2.0, 4.5, 6.3], "log10_prefactor": 17.6}, {"step": "2 H* → H2*", "times": "6", "values": "as above"}, {"step": "H2* → H2(g)", "times": "6", "values": "as above"}]}]}, "competing_reactions": {"fastest_steps_of_each_reactant_and_ligand": {"Ti(N(CH3)2)3(Cp)*": [{"step": "Ti(N(CH3)2)3(Cp)* → Ti(N(CH3)2)3Cp(g)", "rev-vdW-DF2": [1.23, 1.23, 8.7, 10.7, 12.1], "r²SCAN+rVV10": [1.4, 1.4, 6.9, 9.2, 10.9], "optB88-vdW": [1.35, 1.35, 7.4, 9.7, 11.2], "RPBE": [-0.46, 0.0, 13.0, 13.1, 13.1], "log10_prefactor": 21.5}, {"step": "Ti(N(CH3)2)3(Cp)* → Ti(CH3NCH2)(N(CH3)2)2(Cp)* + H*", "values": "as above"}, {"step": "Ti(N(CH3)2)3(Cp)* → Ti(cyclo[CCHCHCHCH])(N(CH3)2)3* + H*", "rev-vdW-DF2": [-0.51, 0.82, 5.5, 6.8, 7.7], "r²SCAN+rVV10": [-0.7, 0.76, 6.1, 7.3, 8.1], "optB88-vdW": [-0.4, 0.95, 4.2, 5.7, 6.7], "RPBE": [0.22, 1.49, -1.6, 0.9, 2.7], "bonds_at_the_saddle": "C–H 1.43 Å", "log10_prefactor": 14.0}], "SiH3Cl*": [{"step": "SiH3Cl* → SiH3Cl(g)", "rev-vdW-DF2": [0.41, 0.41, 12.1, 12.7, 13.1], "r²SCAN+rVV10": [0.4, 0.4, 12.1, 12.7, 13.1], "optB88-vdW": [0.39, 0.39, 12.3, 12.8, 13.1], "RPBE": [-0.22, 0.0, 13.0, 13.1, 13.1], "log10_prefactor": 16.2}, {"step": "SiH3Cl* → SiH3* + Cl*", "note": "In DFT further bonds parted beyond its top.", "rev-vdW-DF2": [-1.29, 0.07, 11.9, 11.9, 11.9], "r²SCAN+rVV10": [-1.44, 0.1, 11.5, 11.6, 11.7], "optB88-vdW": [-1.24, 0.14, 11.1, 11.2, 11.3], "RPBE": [-1.02, 0.17, 10.7, 10.9, 11.1], "bonds_at_the_saddle": "Si–Cl 2.23 Å", "log10_prefactor": 12.5}, {"step": "SiH3Cl* → SiH2Cl* + H*", "values": "as above"}], "N(CH3)2*": [{"step": "N(CH3)2* → CH3NCH2* + H*", "values": "as above"}], "(Cp)*": [{"step": "(Cp)* → cyclo[CCHCHCHCH]* + H*", "rev-vdW-DF2": [-0.24, 0.86, 5.6, 7.0, 7.9], "r²SCAN+rVV10": [-0.32, 0.94, 4.7, 6.2, 7.3], "optB88-vdW": [-0.09, 0.89, 5.3, 6.7, 7.7], "RPBE": [0.19, 0.8, 6.3, 7.5, 8.4], "bonds_at_the_saddle": "C–H 1.65 Å", "log10_prefactor": 14.5}, {"step": "(Cp)* → CHCHCHCHCH*", "rev-vdW-DF2": [-0.21, 0.87, 4.2, 5.6, 6.6], "r²SCAN+rVV10": [-0.2, 0.88, 4.1, 5.5, 6.5], "optB88-vdW": [-0.12, 0.97, 3.1, 4.7, 5.9], "RPBE": [0.16, 1.16, 1.1, 3.1, 4.4], "bonds_at_the_saddle": "C–C 2.21 Å", "log10_prefactor": 13.3}]}, "the_precursor_alone": {"about": "One dose and purge of the precursor on the clean face at 400 °C, in rev-vdW-DF2's simulation.", "gases_given_off_less_taken_up_per_nm2": {"H2(g)": 3.0, "Ti(N(CH3)2)3Cp(g)": -0.33}, "left_on_each_nm2": {"Si*": 3.8, "C*": 2.1, "N*": 0.99, "Ti(Cp)*": 0.23, "Ti(cyclo[CCHCHCHCH])*": 0.084}, "one_of_its_routes": "Ti(N(CH3)2)3Cp(g) → Ti(Cp)* + 9 H2(g) + 6 C* + 3 N*", "steps": [{"step": "Ti(N(CH3)2)3Cp(g) → Ti(N(CH3)2)3(Cp)*", "values": "as above"}, {"step": "Ti(N(CH3)2)3(Cp)* → Ti(CH3NCH2)(N(CH3)2)2(Cp)* + H*", "values": "as above"}, {"step": "Ti(CH3NCH2)(N(CH3)2)2(Cp)* → Ti(N(CH3)2)2(Cp)* + CH3NCH2*", "values": "as above"}, {"step": "Ti(N(CH3)2)2(Cp)* → Ti(N(CH3)2)(Cp)* + N(CH3)2*", "values": "as above"}, {"step": "Ti(N(CH3)2)(Cp)* → Ti(Cp)* + N(CH3)2*", "values": "as above"}, {"step": "N(CH3)2* → CH3NCH2* + H*", "times": "2", "values": "as above"}, {"step": "CH3NCH2* → CH3NCH* + H*", "times": "3", "rev-vdW-DF2": [-0.12, 0.59, 8.3, 9.2, 9.8], "r²SCAN+rVV10": [-0.13, 0.67, 7.5, 8.5, 9.2], "optB88-vdW": [-0.13, 0.66, 7.6, 8.5, 9.2], "RPBE": [-0.18, 0.76, 6.5, 7.6, 8.5], "bonds_at_the_saddle": "C–H 1.59 Å", "log10_prefactor": 14.3}, {"step": "CH3NCH* → CH3NC* + H*", "times": "3", "rev-vdW-DF2": [0.24, 0.67, 6.9, 7.9, 8.6], "r²SCAN+rVV10": [0.28, 0.76, 5.9, 7.1, 7.9], "optB88-vdW": [0.31, 0.77, 5.9, 7.1, 7.9], "RPBE": [0.53, 0.96, 3.8, 5.3, 6.4], "bonds_at_the_saddle": "C–H 1.59 Å", "log10_prefactor": 13.8}, {"step": "CH3NC* → CH3N* + C*", "times": "3", "rev-vdW-DF2": [-1.12, 0.8, 5.3, 6.7, 7.7], "r²SCAN+rVV10": [-1.26, 0.82, 5.0, 6.5, 7.6], "optB88-vdW": [-1.23, 0.74, 5.9, 7.2, 8.1], "RPBE": [-1.06, 0.84, 4.9, 6.4, 7.4], "bonds_at_the_saddle": "C–N 1.91 Å", "log10_prefactor": 13.7}, {"step": "CH3N* → CH2N* + H*", "times": "3", "rev-vdW-DF2": [0.24, 0.92, 4.4, 5.8, 6.9], "r²SCAN+rVV10": [0.19, 0.95, 4.0, 5.5, 6.6], "optB88-vdW": [0.31, 0.99, 3.7, 5.2, 6.3], "RPBE": [0.41, 1.07, 2.8, 4.5, 5.7], "bonds_at_the_saddle": "C–H 1.67 Å", "log10_prefactor": 13.9}, {"step": "CH2N* → HCN* + H*", "times": "3", "rev-vdW-DF2": [0.21, 0.83, 5.4, 6.7, 7.7], "r²SCAN+rVV10": [0.2, 0.9, 4.7, 6.2, 7.2], "optB88-vdW": [0.21, 0.86, 5.1, 6.5, 7.4], "RPBE": [0.28, 0.91, 4.6, 6.1, 7.1], "bonds_at_the_saddle": "C–H 1.67 Å", "log10_prefactor": 14.1}, {"step": "HCN* → CH* + N*", "times": "3", "rev-vdW-DF2": [-1.09, 0.76, 5.4, 6.7, 7.7], "r²SCAN+rVV10": [-1.34, 0.71, 5.9, 7.2, 8.1], "optB88-vdW": [-1.13, 0.79, 5.0, 6.4, 7.4], "RPBE": [-1.08, 0.72, 5.8, 7.1, 8.0], "bonds_at_the_saddle": "C–N 1.85 Å", "log10_prefactor": 13.4}, {"step": "CH* → C* + H*", "times": "3", "rev-vdW-DF2": [0.19, 1.5, -1.5, 1.1, 2.9], "r²SCAN+rVV10": [0.19, 1.67, -3.3, -0.5, 1.6], "optB88-vdW": [0.15, 1.51, -1.6, 1.0, 2.8], "RPBE": [0.3, 1.57, -2.3, 0.4, 2.3], "bonds_at_the_saddle": "C–H 1.61 Å", "log10_prefactor": 14.2}, {"step": "2 H* → H2*", "times": "9", "values": "as above"}, {"step": "H2* → H2(g)", "times": "9", "values": "as above"}]}, "by_thermodynamics": {"about": "Each reactant's most favourable overall reaction by itself or with the film, whatever its rate, among the calculated solids and this network's gases, by rev-vdW-DF2's free energy at 300 °C.", "Ti(N(CH3)2)3Cp": {"reaction": "13/3 TiSi2(s) + Ti(N(CH3)2)3Cp(g) → 26/3 SiC(s) + 7/3 TiC(s) + 3 TiN(s) + 23/2 H2(g)", "electronic energy, and free energy at 200, 300 and 400 °C with each gas at 1 bar, in eV": {"rev-vdW-DF2": [-9.27, -16.82, -17.86, -18.92], "r²SCAN+rVV10": [-10.16, -17.71, -18.75, -19.81], "optB88-vdW": [-10.76, -18.32, -19.36, -20.41], "RPBE": [-4.44, -11.99, -13.03, -14.09]}, "agreement": "The functionals agree on the sign at 300 °C, where they differ by up to 6.33 eV, or 37% of its mean size."}, "SiH3Cl": {"reaction": "1/4 TiSi2(s) + SiH3Cl(g) → 3/2 Si(s) + 1/4 TiCl4(g) + 3/2 H2(g)", "electronic energy, and free energy at 200, 300 and 400 °C with each gas at 1 bar, in eV": {"rev-vdW-DF2": [-0.28, -0.62, -0.68, -0.75], "r²SCAN+rVV10": [-0.23, -0.58, -0.64, -0.7], "optB88-vdW": [-0.35, -0.69, -0.76, -0.82], "RPBE": [-0.1, -0.44, -0.5, -0.57]}, "agreement": "The functionals agree on the sign at 300 °C, where they differ by up to 0.26 eV, or 40% of its mean size."}}, "decomposition_in_the_gas": {"method": "Single points in Gaussian bases in our DFT code, on PBE0-D3(BJ) structures, for the single steps that a search with the learned potential OrbMol-v2 found likeliest. Saddles have transition-state theory's rates, and bonds that break without one a ceiling, from rejoining at every collision. The rates are for 10 Pa of the vapour in 100 Pa of N2, and are forward ones alone, so less is lost where the products rejoin. Surfaces, chains and routes of several steps aren't counted, and can be far faster. Against 5 measured rates of silanes' and aluminium alkyls' eliminations at high pressure, the rates were off by a mean factor of 18.1 in ωB97M-V, 19.8 in PBE0-D3(BJ) and 86.0 in r²SCAN-D4. As free-energy barriers, in ωB97M-V, 8 differences between them of over 0.2 eV (0.68 on average) were 29% off, and 100% had the right sign. So ωB97M-V missed our pass mark (tenfold, with differences under 50% off and 85% right in sign). No transition metal's rate was checked, nor the slowing at low pressure. These rates aren't in the simulation.", "Ti(N(CH3)2)3Cp": {"fastest_at_400_°C": "Ti(N(CH3)2)3Cp → Ti(CH3NCH2)(N(CH3)2)Cp + HN(CH3)2", "log10 of the calculated channels' forward rate per second at 200, 300 and 400 °C": {"ωB97M-V": [-1.6, 0.9, 2.6], "PBE0-D3(BJ)": [-0.1, 2.1, 3.7], "r²SCAN-D4": [-0.2, 2.0, 3.6], "ωB97M(2)": [-1.1, 1.2, 2.9], "CCSD(T)": [-1.4, 1.0, 2.8]}}, "SiH3Cl": {"fastest_at_400_°C": "SiH3Cl → SiHCl + H2", "log10 of the calculated channels' forward rate per second at 200, 300 and 400 °C": {"ωB97M-V": [-16.1, -11.2, -7.7], "PBE0-D3(BJ)": [-14.9, -10.2, -6.9], "r²SCAN-D4": [-14.4, -9.8, -6.6], "ωB97M(2)": [-17.2, -12.1, -8.5], "CCSD(T)": [-16.5, -11.5, -8.0]}}}}, "simulated_growth": {"about": "Simulated every 25 °C. Growth is the metal's atoms a nm² in the last cycle, and counts from 0.15. It's unlimited, as in chemical vapour deposition, if it's over 30 or if a dose of the precursor by itself still deposits over a quarter as much after 200 to 1,900 s of it, on the shared steps, which lack any traps or routes that this cycle's add. That deposit may then still be changing, by tenfold or more. What one reactant deposits otherwise is named at about that share, and etching is a net loss of the metal. Such rates assume an endless supply of gas. Self-limited growth needn't be saturated, since the cycle may clear the residues that stop a reactant by itself. A window is where growth is self-limited, the metal's share of the deposit is within 9 at.% of the film's, the precursor doesn't go on depositing with its residues, and no foreign solid is named. One is named only if it's favoured at the end of every dose (in unlimited growth, of the precursor's), among the elements and the incomplete set of compounds, nearly all binary, that were calculated. The face also has to hold over one atom a nm² of each of its foreign elements, even if only in whole ligands, so a solid may be favoured within a window too. Of several, the one that gains most for each of its atoms is named, though another may be more stable. All four functionals put every checked deposition from a halide, a carbonyl or RuO4 too far uphill, by about half of its enthalpy's mean size, so a lack of growth, or etching, may be false even where they agree.", "doubt": "The precursor's carbon has no sink in the model's main runs, so any that stays shuts the face, and limits the growth by assumption. A lack of deposition by the precursor alone, or a window's upper end, is therefore no sign that it's stable. In the other limit, if its carbon can also become graphite with no barrier, which may be too easy, the precursor alone first goes on depositing at 575 °C in rev-vdW-DF2. Only bare C atoms and chains become graphite, so any other fragments can jam the face, and delay that by over 100 K. Near or below the simulated amounts of SiCl*, DFT's layers rebuild the face or react, so their saturation is unsure, and a real face may go on reacting.", "rev-vdW-DF2": {"outcomes": {"50 to 100 °C": "no growth of TiSi2, with solid Si3N4 favoured", "125 to 650 °C": "no growth of TiSi2, with solid SiC favoured"}, "°C": [100, 150, 200, 250, 300, 350, 400], "Ti in a cycle": [0, 0, 0, 0, 0, 0, 0], "Si in a cycle": [0, 0, 0, 0, 0, 0, 0], "Ti from the precursor alone, with no sink for its carbon": [0, 0, 0, 0, 0, 0, 0], "Ti from the precursor alone, if its residues can form solids, and its carbon graphite, with no barrier": [0, 0, 0, 0, 0, 0, 0], "C left in broken ligands by its first dose": [4.9, 4.3, 3.0, 2.3, 2.1, 2.1, 2.5], "at_400_°C_where_the_cycles_give_no_growth": {"left_on_each_nm2": {"Si*": 15, "C*": 2.6, "N*": 0.84, "Ti(cyclo[CCHCHCHCH])*": 0.2}, "most_limiting_step": "None was confirmed. Making Ti(cyclo[CCHCHCHCH])* → Ti* + cyclo[CCHCHCHCH]* ten times faster both ways raises the growth a few cycles later from 0.00089 to 0.0066, the most of 18 tried that pile up no residue, but that gain fades. Over the last 20 of 200 more cycles the mean growth is 7.5e-06 with that haste, and 0.0004 without. No other step was followed so long."}}, "r²SCAN+rVV10": {"outcomes": {"50 °C": "no growth of TiSi2, with solid TiN favoured", "75 to 150 °C": "no growth of TiSi2, with solid Si3N4 favoured", "175 to 200 °C": "no growth of TiSi2, with solid SiC favoured", "225 °C": "no growth of TiSi2, with solid Si3N4 favoured", "250 to 300 °C": "no growth of TiSi2, with solid SiC favoured", "325 to 350 °C": "no growth of TiSi2, with solid Si3N4 favoured", "375 to 650 °C": "no growth of TiSi2, with solid SiC favoured"}, "°C": [100, 150, 200, 250, 300, 350, 400], "Ti in a cycle": [0, 0, 0, 0, 0, 0, 0], "Si in a cycle": [0, 0, 0, 0, 0, 0, 0], "Ti from the precursor alone, with no sink for its carbon": [0, 0, 0, 0, 0, 0, 0], "Ti from the precursor alone, if its residues can form solids, and its carbon graphite, with no barrier": [0, 0, 0, 0, 0, 0, 0], "C left in broken ligands by its first dose": [10, 6.5, 4.8, 3.7, 3.0, 2.5, 2.4], "at_400_°C_where_the_cycles_give_no_growth": {"left_on_each_nm2": {"Si*": 15, "C*": 2.4, "N*": 0.98, "Ti(cyclo[CCHCHCHCH])*": 0.25}, "most_limiting_step": "None was confirmed. Making Ti(cyclo[CCHCHCHCH])* → Ti* + cyclo[CCHCHCHCH]* ten times faster both ways raises the growth a few cycles later from 0.00025 to 0.0023, the most of 22 tried that pile up no residue, but that gain fades. Over the last 20 of 200 more cycles the mean growth is 0.00037 with that haste, and 0.00021 without. No other step was followed so long."}}, "optB88-vdW": {"outcomes": {"50 to 100 °C": "no growth of TiSi2, with solid Si3N4 favoured", "125 to 650 °C": "no growth of TiSi2, with solid SiC favoured"}, "°C": [100, 150, 200, 250, 300, 350, 400], "Ti in a cycle": [0, 0, 0, 0, 0, 0, 0], "Si in a cycle": [0, 0, 0, 0, 0, 0, 0], "Ti from the precursor alone, with no sink for its carbon": [0, 0, 0, 0, 0, 0, 0], "Ti from the precursor alone, if its residues can form solids, and its carbon graphite, with no barrier": [0, 0, 0, 0, 0, 0, 0.005], "C left in broken ligands by its first dose": [3.0, 3.7, 3.6, 2.6, 2.1, 2.0, 2.1], "at_400_°C_where_the_cycles_give_no_growth": {"left_on_each_nm2": {"Si*": 15, "C*": 3.1, "N*": 0.76, "Ti(cyclo[CCHCHCHCH])*": 0.092}, "most_limiting_step": "None was confirmed. Making Ti(cyclo[CCHCHCHCH])* → Ti* + cyclo[CCHCHCHCH]* ten times faster both ways raises the growth a few cycles later from 0.0012 to 0.0045, the most of 20 tried that pile up no residue, but that gain fades. Over the last 20 of 200 more cycles the mean growth is 9.7e-06 with that haste, and 8.8e-05 without. No other step was followed so long."}}, "RPBE": {"outcomes": {"50 to 650 °C": "no growth of TiSi2"}, "°C": [100, 150, 200, 250, 300, 350, 400], "Ti in a cycle": [0, 0, 0, 0, 0, 0, 0], "Si in a cycle": [0, 0, 0, 0, 0, 0, 0.013], "Ti from the precursor alone, with no sink for its carbon": [0, 0, 0, 0, 0, 0, 0], "Ti from the precursor alone, if its residues can form solids, and its carbon graphite, with no barrier": [0, 0, 0, 0, 0, 0, 0], "still_changing_in_the_last_cycle": "450 and 625 °C", "C left in broken ligands by its first dose": [0, 0, 0, 0, 0, 0, 0], "at_400_°C_where_the_cycles_give_no_growth": {"left_on_each_nm2": {"Si*": 3.8}}}, "rev-vdW-DF2, if every adsorbate crowds every other": {"50 to 650 °C": "no growth of TiSi2"}, "rev-vdW-DF2, if a metal atom can join or leave the film with one halogen, as at a kink": {"50 to 100 °C": "no growth of TiSi2, with solid Si3N4 favoured", "125 to 650 °C": "no growth of TiSi2, with solid SiC favoured"}}, "one_simulated_cycle": {"about": "Cycle 100 of rev-vdW-DF2's simulation at 400 °C, on each nm². Only the largest amounts are given.", "doses": [{"dose": "Ti(N(CH3)2)3Cp", "gases_given_off_less_taken_up": {}, "left_after_its_purge": {"Si*": 15, "C*": 2.6, "N*": 0.84, "Ti(cyclo[CCHCHCHCH])*": 0.21}, "change_in_solids": {}}, {"dose": "SiH3Cl", "gases_given_off_less_taken_up": {"H2(g)": 0.015, "SiH3Cl(g)": -0.0091}, "left_after_its_purge": {"Si*": 15, "C*": 2.6, "N*": 0.84, "Ti(cyclo[CCHCHCHCH])*": 0.2}, "change_in_solids": {}}]}, "simulated_window_up_to_400_°C": {"rev-vdW-DF2": "none", "r²SCAN+rVV10": "none", "optB88-vdW": "none", "RPBE": "none", "agreement": "No functional has one.", "rev-vdW-DF2, if every adsorbate crowds every other": "none", "rev-vdW-DF2, if a metal atom can join or leave the film with one halogen, as at a kink": "none"}}